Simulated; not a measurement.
{"subject": "Diffusion of one Ru adatom on monolayer 1T-HfS₂", "series": ["Adatoms on monolayer 1T-HfS₂, in which the adatom changes", "Ru adatoms on free-standing monolayers, in which the monolayer changes"], "substrate": "The cell has Hf₁₆S₃₂ and one adatom, in 14.53 × 14.53 Å at 60°, and is 18.4 Å high. The sheet is free-standing, with no atom held, and its unstrained r²SCAN+rVV10 lattice constant is 3.634 Å. The clean slab was relaxed in each semilocal method, also from one random shake, which found nothing lower by over 0.02 eV.", "method": {"r²SCAN+rVV10": "Plane-wave PAW in the DFT code, with a cutoff of 450 eV (the middle of a smooth one), 2 × 2 k-points centred on Γ, Gaussian smearing of 0.01 eV extrapolated to zero, and a dipole correction. Spin is collinear, with a free moment. Each site and saddle is converged to 0.03 eV/Å on DFT's own forces, and each saddle's DFT curvature along its path is negative or nearly zero, unless a doubt says otherwise. Forces had an SCF tolerance of 1e-6 eV an atom, which is looser than the default. Each energy had the default, and the program's search for lower electronic states.", "rev-vdW-DF2": "Converged in the same way at its own lattice constant (-0.1%), with a cutoff of 420 eV. Its points began at r²SCAN+rVV10's, and it had no search of its own for other sites or paths.", "PBEsol": "Converged in the same way at its own lattice constant (-1.0%), with a cutoff of 420 eV. r²SCAN+rVV10's points didn't give its barriers, so it had a search of its own, from those paths.", "HSE06+D3(BJ)": "Single points on r²SCAN+rVV10's structures, at 420 eV, with the search for lower electronic states. D3 has its published weights, under which its coefficients can jump along a path, so the barriers are HSE06's without it. Only each route's highest saddle was repeated.", "search": "The learned potential PET-MAD-S v1.6.0 and then PET-OMat-S v1.0.0, corrected to this case's 36 r²SCAN+rVV10 points, proposed the structures. From 8 unlike places it found 3 sites and traced 4 paths between sites. Exchange with the surface's atoms isn't covered. Every energy here is DFT's, but which sites a saddle joins, and the stability of each point in other directions, rest on that corrected potential.", "left_out": "The energies have no zero-point or thermal part, and no spin–orbit coupling. The cell is neutral, and the surface has no defects but those named."}, "known_errors": ["Against 87 measured barriers on flat faces, mostly of metals, r²SCAN+rVV10's median error is 26% (0.08 eV), more often too high than too low, which misses our mark of 20%. Between cases that share an adatom or a substrate and differ by over 0.1 eV, it has the right order in 169 of 186 pairs, with a mean error of 47% of the mean difference. The measurements have errors too, and those of different laboratories sometimes differ severalfold. Only 9 of them aren't on metals (Ge(001), Si(001), TiO2(110), graphene), and there the median error is 31% (0.09 eV), or 26% in PBEsol.", "Against 26 measured adsorption energies of metal atoms, nearly all on metals, r²SCAN+rVV10's median error is 26% (0.53 eV; always guessing the measured median gives 15%), and it binds too strongly in 21. That misses our mark of 10%.", "A harder search from other starts, begun on another potential, was made for 10 random cases of this sort. It changed 1 of 8 barriers by over 0.03 eV (+0.03 eV), and 1 more had a value in only one of the searches. Rearranged structures are only met by chance, and it met one over 0.1 eV below the usual search's lowest in none of those cases. In one its lowest site was 0.4 eV (15%) higher.", "In 5 random cases on sheets, a wider cell changed barriers by a mean of 0.01 eV (2% of their mean size) and at most 0.02 eV, and adsorption energies by a mean of 0.03 eV (1% of their mean size) and at most 0.08 eV. In 1 case the larger cell gave no barrier."], "meanings": "An adsorption energy is from the clean slab and the free atom, and is negative where the atom binds. A barrier for hopping is the highest saddle on the lowest route that was found from the adatom's lowest site to a copy of it, less that site's energy. A structure counts as rearranged, and not as a site, if an atom of the slab has left its place, or if the adatom lies over 2 Å below where it would touch the slab from above (by covalent radii).", "doubts": ["Some of these results are doubtful; see the notes after them."], "energies_eV": {"barrier for hopping, in the easiest direction": {"r²SCAN+rVV10": 1.315, "rev-vdW-DF2": 1.354, "PBEsol": 1.091, "HSE06": 1.263}, "adsorption energy": {"r²SCAN+rVV10": -4.534, "rev-vdW-DF2": -4.915, "PBEsol": -5.698, "HSE06+D3(BJ)": -4.254}}, "agreement_between_methods": ["The barrier for hopping spans 0.263 eV among these 4 methods, or 21% of their mean size.", "The adsorption energy spans 1.444 eV among these 4 methods, or 30% of their mean size.", "They agree on the sign of each energy that more than one of them gives."], "rates_per_second": {"about": "At 25, 100, 250 and 400 °C, for crossing one copy of that saddle from the site that its barrier counts from, by transition-state theory with no tunnelling or recrossing. Every method takes r²SCAN+rVV10's prefactors, which treat the adatom alone, on a held slab, as a quantum harmonic oscillator. The prefactors haven't been checked against measurements, and an error of 0.1 eV in a barrier changes a rate 49-fold at 25 °C and 5.6-fold at 400 °C.", "hopping, in the easiest direction": {"prefactor": "4.5e12, 4.5e12, 4.4e12, 4.4e12 (from vibrations of 4.7, 5.3 and 5.3 THz at the site, and 5.0 and 5.9 THz across the saddle)", "r²SCAN+rVV10": "2.7e-10, 7.8e-6, 9.5e-1, 6.3e2", "rev-vdW-DF2": "5.8e-11, 2.3e-6, 4.0e-1, 3.2e2", "PBEsol": "1.6e-6, 8.2e-3, 1.4e2, 3.0e4", "HSE06": "2.0e-9, 3.9e-5, 3.0e0, 1.6e3", "fastest_over_slowest": "2.8e4, 3.6e3, 3.4e2, 93"}}, "routes_in_r²SCAN+rVV10": {"barrier for hopping, in the easiest direction": "Routes of this height span the whole plane. On the corrected potential one of them has 2 moves, of 2.1 and 2.1 Å, and advances by (1.8, -3.2) Å."}, "sites_and_saddles_in_r²SCAN+rVV10": {"lowest site": {"place": "the site above a chalcogen of the lower plane", "nearest_neighbours_A": "3 S at 2.32, 3 Hf at 2.89", "height_over_the_clean_slab's_outermost_atom_A": 0.69, "most_displaced_atom_of_the_slab": "S, by 0.17 Å", "adatom's_Bader_charge_e": 0.24, "adatom's_Hirshfeld_moment_muB": 1.59, "cell's_moment_muB": 2.0, "highest_filled_and_lowest_empty_level_at_the_sampled_k_points_from_the_vacuum_eV": {"r²SCAN+rVV10": [-6.06, -4.83], "HSE06+D3(BJ)": [-6.41, -4.58]}, "atoms_around_the_adatom_A": "Ru 0.00 0.00 0.00; S 0.00 2.24 -0.60; S -1.94 -1.12 -0.60; S 1.94 -1.12 -0.60; Hf -1.77 1.02 -2.04; Hf 1.77 1.02 -2.04; Hf 0.00 -2.05 -2.04; S 0.00 0.00 -3.56"}, "saddle of the hop": {"energy_over_the_lowest_site_eV": 1.315, "place": "0.9 Å from the site above Hf", "nearest_neighbours_A": "2 S at 2.28, 1 Hf at 2.58", "height_over_the_clean_slab's_outermost_atom_A": 0.98, "most_displaced_atom_of_the_slab": "S, by 0.26 Å", "adatom's_Bader_charge_e": 0.29, "adatom's_Hirshfeld_moment_muB": 1.74, "cell's_moment_muB": 2.0, "highest_filled_and_lowest_empty_level_at_the_sampled_k_points_from_the_vacuum_eV": {"r²SCAN+rVV10": [-5.49, -4.83], "HSE06+D3(BJ)": [-5.93, -4.64]}, "adatom's_rough_share_of_the_motion_along_the_path": 0.91, "atoms_around_the_adatom_A": "Ru 0.00 0.00 0.00; S 1.15 1.72 -0.95; S -0.92 -1.86 -0.95; Hf -0.77 0.44 -2.42; S -2.57 1.48 -0.91; S 2.84 -1.64 -0.90; Hf 2.84 0.45 -2.36; Hf 1.03 -2.69 -2.36; S 1.06 -0.61 -3.81"}, "other site 1": {"energy_over_the_lowest_site_eV": 0.711, "place": "the site above Hf", "nearest_neighbours_A": "3 S at 2.35, 1 Hf at 2.47", "height_over_the_clean_slab's_outermost_atom_A": 0.86, "most_displaced_atom_of_the_slab": "Hf, by 0.17 Å", "adatom's_Bader_charge_e": 0.32, "adatom's_Hirshfeld_moment_muB": 1.58, "cell's_moment_muB": 2.0, "highest_filled_and_lowest_empty_level_at_the_sampled_k_points_from_the_vacuum_eV": {"r²SCAN+rVV10": [-5.69, -4.76]}, "atoms_around_the_adatom_A": "Ru 0.00 0.00 0.00; S -1.90 1.10 -0.84; S 1.90 1.10 -0.84; S 0.00 -2.20 -0.84; Hf 0.00 0.00 -2.47; S 0.00 4.18 -0.85; S -3.62 -2.09 -0.85; S 3.62 -2.09 -0.85"}}, "in_the_other_searches": {"PBEsol": {"lowest site": {"place": "the site above a chalcogen of the lower plane", "nearest_neighbours_A": "3 S at 2.28, 3 Hf at 2.87", "size_of_the_adatom's_moment_muB": 1.32}, "saddle of the easiest hop": {"nearest_neighbours_A": "1 S at 2.23, 1 S at 2.31, 1 S at 2.33, 1 Hf at 2.41", "size_of_the_adatom's_moment_muB": 0.0}}}, "clean_surface": {"band_edges_on_a_Γ_centred_3x3_mesh_from_the_vacuum_eV": {"r²SCAN+rVV10": [-6.71, -5.08], "HSE06+D3(BJ)": [-7.02, -4.89]}, "the_same_at_the_k_points_of_the_adatom's_runs,_which_can_miss_the_edges": {"r²SCAN+rVV10": [-6.71, -5.08], "HSE06+D3(BJ)": [-7.02, -4.89]}}, "free_atom": {"moment_muB": {"r²SCAN+rVV10": 4.0, "rev-vdW-DF2": 4.0, "PBEsol": 4.0, "HSE06+D3(BJ)": 4.0}}, "notes_on_the_results": {"doubts": ["The separate search in PBEsol gave a lower barrier for hopping in the easiest direction. Its saddle isn't quite r²SCAN+rVV10's, so the difference may be a missed path's, and not the functional's.", "In PBEsol the spin differs between a site and its saddle. The barrier assumes that it changes freely, and a crossing of the two states elsewhere on the path could lie higher."]}, "run_times": ["r²SCAN+rVV10 scan of a sheet's lattice constant in the DFT code (3 atoms): 15 s on 8 vCPUs (AMD EPYC).", "r²SCAN+rVV10 relaxation of a clean slab (48 atoms): 100 s on 16 vCPUs (AMD EPYC).", "search for sites and paths on the learned potential PET-MAD-S v1.6.0 (49 atoms): 184 s on 8 vCPUs (AMD EPYC).", "r²SCAN+rVV10 single points that steer the search in the DFT code, 5 runs (49 atoms): 150 to 446 s each on 16 vCPUs (AMD EPYC, AMD EPYC 9755, Intel Xeon, Intel Xeon Platinum 8488C).", "search for sites and paths on the learned potential PET-OMat-S v1.0.0, corrected to the DFT points so far, 7 runs (49 atoms): 114 to 305 s each on 8 vCPUs (AMD EPYC, Intel Xeon).", "r²SCAN+rVV10 points that settle a minimum, and its search for lower states, in the DFT code, 2 runs (49 atoms): 605 to 676 s each on 16 vCPUs (AMD EPYC, AMD EPYC 9755).", "r²SCAN+rVV10 points that settle a saddle, and its search for lower states, in the DFT code, 3 runs (49 atoms): 420 to 2,470 s each on 16 vCPUs (AMD EPYC, AMD EPYC 9755, Intel Xeon).", "r²SCAN+rVV10 single point of a clean slab, with the search for lower states, in the DFT code (48 atoms): 96 s on 16 vCPUs (AMD EPYC).", "r²SCAN+rVV10 states of a free atom in the DFT code (1 atoms): 40 s on 8 vCPUs (AMD EPYC).", "r²SCAN+rVV10 single point of a clean slab, for its band edges, in the DFT code (48 atoms): 9 s on one H200.", "r²SCAN+rVV10 single points for the adatom's vibrations in the DFT code, 2 runs (49 atoms): 293 to 465 s each on 16 vCPUs (Intel Xeon).", "rev-vdW-DF2 scan of a sheet's lattice constant in the DFT code (3 atoms): 22 s on 8 vCPUs (AMD EPYC).", "rev-vdW-DF2 relaxation of a clean slab, 2 runs (48 atoms): 21 to 74 s each on 16 vCPUs (AMD EPYC).", "rev-vdW-DF2 single point of a clean slab, with the search for lower states, in the DFT code (48 atoms): 48 s on 16 vCPUs (AMD EPYC).", "rev-vdW-DF2 states of a free atom in the DFT code (1 atoms): 24 s on 8 vCPUs (AMD EPYC).", "rev-vdW-DF2 points that settle a minimum, and its search for lower states, in the DFT code (49 atoms): 216 s on 16 vCPUs (Intel Xeon 6975P-C).", "rev-vdW-DF2 points that settle a saddle, and its search for lower states, in the DFT code (49 atoms): 383 s on 16 vCPUs (Intel Xeon 6975P-C).", "PBEsol scan of a sheet's lattice constant in the DFT code (3 atoms): 12 s on 8 vCPUs (AMD EPYC).", "PBEsol relaxation of a clean slab, 2 runs (48 atoms): 11 to 49 s each on 16 vCPUs (AMD EPYC).", "PBEsol single point of a clean slab, with the search for lower states, in the DFT code (48 atoms): 43 s on 16 vCPUs (AMD EPYC).", "PBEsol states of a free atom in the DFT code (1 atoms): 14 s on 8 vCPUs (AMD EPYC).", "PBEsol points that settle a minimum, and its search for lower states, in the DFT code (49 atoms): 366 s on 16 vCPUs (Intel Xeon).", "PBEsol points that settle a saddle, and its search for lower states, in the DFT code, 3 runs (49 atoms): 242 to 305 s each on 16 vCPUs (AMD EPYC, AMD EPYC 9755, Intel Xeon).", "PBEsol single points that steer the search in the DFT code, 4 runs (49 atoms): 103 to 238 s each on 16 vCPUs (AMD EPYC, Intel Xeon 6975P-C).", "HSE06+D3(BJ) single point of a clean slab, with the search for lower states, in the DFT code (48 atoms): 32 s on one H200.", "HSE06+D3(BJ) states of a free atom in the DFT code (1 atoms): 29 s on 8 vCPUs (AMD EPYC).", "HSE06+D3(BJ) single point of a clean slab, for its band edges, in the DFT code (48 atoms): 13 s on one H200.", "HSE06+D3(BJ) single points, with the search for lower states, in the DFT code (49 atoms): 53 s on one H100."]}